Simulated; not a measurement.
{"formula": "AgMn2InSe4", "space_group": "I-42m", "property": "lattice thermal conductivity", "of": {"temperature_K": 300}, "method": {"name": "the phonons' Boltzmann equation with three-phonon, four-phonon and isotope scattering but none by spins, and wave-like tunnelling between branches, on forces from r²SCAN+rVV10", "program": "The DFT code, phono3py 4.13 and FourPhonon 1.3, with our own scripts for the force constants", "known_error": "In our test of r²SCAN near 300 K on 44 crystals that are bonded in three dimensions, it lay typically 13% above single crystals' measured values and 50% above polycrystals', and one in ten was off by a factor of 2. None of those was a metal or a magnet, or held hydrogen."}, "notes": ["The crystal is taken as perfectly ordered, and any mixing of its elements on one kind of site, as in a solid solution, would usually lower the conductivity, and greatly if their masses differ widely.", "The conductivity is a mean over directions, for the perfect lattice as it is at 0 K, whether or not that survives to this temperature.", "The force constants were fitted to the forces in 140 randomly displaced supercells, with Born charges found by perturbation theory with PBEsol+U, on the crystal as relaxed in that, with a U of 3.9 eV on Mn.", "The forces are those of the antiferromagnetic state that was calculated, at 0 K. Heat that the spins carry is left out, and so is their scattering of phonons. That scattering would lower the lattice's part, above all where the spins are disordered. In our test at 300 K, MnF₂, MnO and MnTe, and NiO and Fe₂O₃ with a U, came out at 0.7 to 1.4 times their measured conductivities, but Cr₂O₃ at 3.4 times.", "The strongest bonds set the cubic forces' share, which says little of a loosely held atom.", "The carriers' medians are weighted by the heat that each mode carries, and that of the free path needn't be the product of the other two. These medians follow whichever modes still carry the heat, so more scattering can raise them.", "Branches are counted from the lowest at each wavevector.", "The phonons' mesh has 1,210 wavevectors, and a listed mode's share of the heat is that of all its equivalent wavevectors together. The modes nearest Γ also stand for the longer waves that the mesh misses, so their shares, and those of the lowest frequencies, depend on the mesh. The four-phonon rates are sampled at random, so the lifetime and share of a mode that is scattered mostly that way can be far off.", "Tunnelling between branches is in the conductivity, and is left out of the shares of the heat and of the medians.", "The heat capacity and the diffusivity too are the vibrations' alone.", "Wavevectors q are in the reciprocal axes of the conventional cell.", "The remaining notes are on the crystal's structure and ground state.", "Without a U, the gap in r²SCAN+rVV10 of a compound with moments on an open d shell can be several times too narrow.", "r²SCAN+rVV10 can choose the wrong magnetic order, or give one to a crystal that really has none."], "structure": {"cell": {"a": 5.967, "c": 11.672}, "sites": [["Ag", "2a", 0, 0, 0], ["Mn", "4d", 0, 0.5, 0.25], ["In", "2b", 0, 0, 0.5], ["Se", "8i", 0.2469, 0.2469, 0.368]], "relaxed_in": "r²SCAN+rVV10", "starting_structure": "a guess, made by putting other elements into another crystal's structure, and relaxing or resizing it with learned potentials"}, "values": {"conductivity_W_per_m_K": 1.5, "conductivity_by_axis_W_per_m_K": {"a": 1.5, "b": 1.5, "c": 1.4}, "isotopically_pure_conductivity_W_per_m_K": 1.5, "conductivity_in_100_nm_grains_W_per_m_K": 1.0, "conductivity_by_axis_within_one_100_nm_grain_W_per_m_K": {"a": 1.1, "b": 1.1, "c": 0.99}, "frequency_below_which_heat_is_carried_in_100_nm_grains_cm-1": {"50%": 43, "90%": 107}, "percent_of_heat_by_the_lowest_three_branches_in_100_nm_grains": 48, "lattice_thermal_diffusivity_mm2_per_s": 0.97, "isochoric_heat_capacity_MJ_per_m3_K": 1.52, "heat_carriers": {"median_free_path_nm": 22, "median_speed_km_per_s": 1.5, "median_lifetime_ps": 14, "percent_of_heat_capacity_that_carries_half_the_heat": 0.94}, "frequency_below_which_heat_is_carried_cm-1": {"50%": 25, "90%": 93}, "percent_of_heat_by_frequency_cm-1": {"0 to 20": 43, "20 to 40": 20, "40 to 60": 14, "60 to 80": 10, "80 to 100": 5, "100 to 120": 4, "over 120": 5}, "percent_of_heat_by_branch": {"1": 29, "2": 20, "3": 13, "4": 3, "5": 4, "6": 4, "7 to 24": 27}, "modes_that_carry_the_most_heat": [{"branch": 1, "at": "q = (1/11, 0, 0)", "equivalent_wavevectors": 4, "frequency_cm-1": 9, "speed_km_per_s": 1.7, "lifetime_ps": 260, "percent_of_heat": 6.1}, {"branch": 3, "at": "q = (1/11, 0, 0)", "equivalent_wavevectors": 4, "frequency_cm-1": 18, "speed_km_per_s": 3.5, "lifetime_ps": 46, "percent_of_heat": 4.8}, {"branch": 3, "at": "q = (0, 0, 1/5)", "equivalent_wavevectors": 2, "frequency_cm-1": 20, "speed_km_per_s": 3.4, "lifetime_ps": 67, "percent_of_heat": 4.0}, {"branch": 2, "at": "q = (1/11, 0, 0)", "equivalent_wavevectors": 4, "frequency_cm-1": 9, "speed_km_per_s": 1.8, "lifetime_ps": 100, "percent_of_heat": 2.8}, {"branch": 2, "at": "q = (1/11, 0, 1/5)", "equivalent_wavevectors": 8, "frequency_cm-1": 15, "speed_km_per_s": 1.8, "lifetime_ps": 53, "percent_of_heat": 2.8}, {"branch": 1, "at": "q = (1/11, 0, 1/5)", "equivalent_wavevectors": 8, "frequency_cm-1": 9, "speed_km_per_s": 1.2, "lifetime_ps": 120, "percent_of_heat": 2.7}, {"branch": 1, "at": "q = (1/11, 1/11, 1/5)", "equivalent_wavevectors": 8, "frequency_cm-1": 12, "speed_km_per_s": 1.3, "lifetime_ps": 100, "percent_of_heat": 2.4}, {"branch": 1, "at": "q = (2/11, 1/11, 1/5)", "equivalent_wavevectors": 16, "frequency_cm-1": 18, "speed_km_per_s": 1.5, "lifetime_ps": 34, "percent_of_heat": 1.8}], "heat_capacity_weighted_anharmonic_linewidth_percent_of_frequency": 3.1, "cubic_forces_at_classical_thermal_displacements_percent_of_harmonic": 24, "four_phonon_percent_of_heat_carrying_phonons_scattering": 30, "tunnelling_percent_of_conductivity": 8}, "ground_state": {"method": "r²SCAN+rVV10", "program": "dft", "energy_above_hull_meV_per_atom": 13, "magnetic_order": "antiferromagnetic"}, "notes_on_the_results": {"notes": ["The conductivity would be 47% higher without four-phonon scattering, and 1% lower in the relaxation-time approximation.", "Our own correction for the longest sound waves, which phono3py's mesh samples poorly, gives 12% of the conductivity.", "The grains' walls are taken to scatter every phonon. The conductivity in grains includes 0.11 W/(m K) of tunnelling, which was calculated again with the walls' scattering added to the modes' widths. The values by axis within one grain include tunnelling.", "Tunnelling isn't calculated again for the mean values without four-phonon scattering and with one isotope of each element, but is held at 0.11 W/(m K).", "By the fitted force constants, the lowest optical mode at Γ is 36 cm⁻¹, moving the atoms mostly perpendicular to c, with 43% of its kinetic energy on Ag, 37% on Se and 20% on Mn; and the lowest mode of the waves that double the cell, at q = (1/2, 1/2, 0), is 28 cm⁻¹, moving the atoms mostly perpendicular to c, with 50% of its kinetic energy on Ag, 32% on Se and 17% on In. Under 40 cm⁻¹ the fit can be off by tens of cm⁻¹, and can hide a weak instability. A mode can be low because its atoms are heavy, so these shares needn't show which atom is held most loosely.", "A separate calculation of its harmonic spectrum, by frozen waves, found no imaginary mode at its own wavevectors."]}, "run_times": {"this_property": ["Drawing of randomly displaced supercells: 1 s on 4 vCPUs (AMD EPYC).", "r²SCAN+rVV10 single point, 144 runs (spin-polarised): from 11 s (24 atoms, 9 k-points) to 77 s (40 atoms, 16 k-points) on 16 vCPUs, summing to 54 min.", "PBEsol+U single point, 2 runs (8 atoms, spin-polarised): 11 s (75 k-points) and 21 s (200 k-points) on 4 vCPUs (AMD EPYC).", "PBEsol+U relaxation (8 atoms, 75 k-points, spin-polarised, 5 steps): 18 s on 4 vCPUs (AMD EPYC).", "PBEsol+U single point with band energies, 2 runs (8 atoms, 200 k-points, spin-polarised): 21 s (bands at 3 k-points) and 39 s (bands at 62 k-points) on 4 vCPUs (AMD EPYC).", "PBEsol+U DFPT permittivity and Born charges with their ground state (8 atoms, 147 k-points, 245-point k-mesh for the density and further k-points of its own for the field's response, spin-polarised): 2.1 min on 16 vCPUs (AMD EPYC).", "phono3py and FourPhonon, phonon Boltzmann transport with three-phonon scattering and randomly sampled four-phonon processes, after a fit of force constants to given forces (8 atoms, 1,210 three-phonon q-points): 3.0 min on 16 vCPUs (AMD EPYC).", "Together these used 16 vCPU-hours."]}}